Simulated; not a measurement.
{"formula": "Ni7Pd5", "space_group": "C2/m", "property": "magnetic ground state among collinear orders", "method": {"name": "r²SCAN", "program": "dft", "known_error": "On metals of V to Ni other than oxides and halides in our tests, it told rightly whether a magnet has a net moment or is an antiferromagnet in 82 of 96, made strong magnets' net moments 14% too large on average, and gave moments to 13 of 22 that have no magnetic order. Its competing phases and elements may have used one too. Put on one zero, their energies agreed within 0.13 meV per atom in nine of ten, but about one magnetic run in fifty ended in another state."}, "notes": ["The moments are spins alone, and a site's is that within a sphere whose radius is about 0.4 of its atom's shortest bond.", "A label such as Ni1 counts that element's sites, in the structure's order.", "Moments that are too large can reverse the polarisation's sign, as they do in iron.", "In our tests r²SCAN made most magnetic metals' net moments too large, a few by over half. A weak moment can be several times too large, and even a large one may not be real."], "caution": "Some of these results are doubtful; see the notes after them.", "structure": {"cell": {"a": 13.344, "b": 2.651, "c": 9.717, "beta": 117.99}, "sites": [["Ni", "2a", 0, 0, 0], ["Ni", "4i", 0.1296, 0, 0.7455], ["Ni", "4i", 0.1661, 0, 0.495], ["Ni", "4i", 0.4705, 0, 0.7446], ["Pd", "2d", 0, 0.5, 0.5], ["Pd", "4i", 0.1994, 0, 0.258], ["Pd", "4i", 0.3404, 0, 0.0082]], "relaxed_in": "r²SCAN", "starting_structure": "a calculated one from the Alexandria database"}, "values": {"magnetic_order": "ferromagnetic", "kind_of_order_is_decided_in_this_method": true, "net_moment_μB_per_formula_unit": 7.44, "magnetisation_T": 0.57, "site_moments_μB": {"Ni1": 1.03, "Ni2": 0.9, "Ni3": 0.99, "Ni4": 0.95, "Pd1": 0.29, "Pd2": 0.27, "Pd3": 0.25}, "spin_polarisation_at_fermi_level_percent": -72, "list_of_orders": [{"order": "parallel spins", "energy_meV_per_magnetic_atom": 0}, {"order": "spins opposed in none of the Ni2–Ni4 pairs at 2.50 Å, all of the Ni3–Ni3 pairs at 2.56 Å, none of the Ni1–Ni4 pairs at 2.67 Å and none of the Ni2–Ni3 pairs at 2.70 Å", "energy_meV_per_magnetic_atom": 24}, {"order": "spins opposed in none of the Ni2–Ni4 pairs at 2.50 Å, none of the Ni3–Ni3 pairs at 2.56 Å, all of the Ni1–Ni4 pairs at 2.67 Å and none of the Ni2–Ni3 pairs at 2.70 Å", "energy_meV_per_magnetic_atom": 33}, {"order": "spins opposed in all of the Ni2–Ni4 pairs at 2.50 Å, none of the Ni3–Ni3 pairs at 2.56 Å, none of the Ni1–Ni4 pairs at 2.67 Å and none of the Ni2–Ni3 pairs at 2.70 Å", "energy_meV_per_magnetic_atom": 62}]}, "ground_state": {"method": "r²SCAN", "program": "dft", "energy_above_hull_meV_per_atom": 68}, "notes_on_the_results": {"notes": ["By their coarse meshes of k-points, the list's energies can be several meV off.", "The polarisation is averaged over about 0.1 eV, and is negative since it favours the minority spin.", "This is the lowest state found from 37 collinear starts. The list's distances and energies, per Ni, are from rougher runs with fewer k-points, on the structure relaxed from parallel spins. With the two compared states relaxed and with the full k-points, the best other state lies 22 meV per Ni higher. The list leaves out further states, from +33 up."]}}